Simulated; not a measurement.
{"formula": "NiCr2S4", "space_group": "C2/m", "property": "electric field gradients and quadrupole couplings", "method": {"name": "r²SCAN", "program": "our DFT code", "known_error": "In our tests on 74 crystals, none a known magnet or with a U, 83 quadrupole couplings lay typically 10% from the measured ones, but small ones can be far off, and in four salts with nearly degenerate d orbitals Fe's Mössbauer splittings were mostly 1.6 to 3 times too large."}, "notes": ["The gradients are for atoms at rest. Vzz is the tensor's principal value of largest size. A coupling is the size of eQVzz/h, for the isotope's tabulated quadrupole moment Q (Stone, IAEA, INDC(NDS)-0833, 2021). A site's number counts its element's sites in the structure's order.", "The gradient at Ni is less sure than the known error says. In our repeats of gradients over 0.3 × 10²¹ V/m² that passed our other checks, our DFT code's and VASP's sizes differed by over a quarter at 17 of 48 sites of Ni and 12 of 44 of Ir, against 4% of all others.", "The gradients are those of the magnetic state, whose order, uneven filling of the orbitals or slight distortion can give a site a gradient or an asymmetry that the structure's symmetry forbids. Where it makes a site's atoms differ, the largest is given. An NQR line leaves out the hyperfine field of that order, which would split it.", "The remaining notes are on the crystal's structure and ground state.", "A real form can lie above another if it is made at high pressure or temperature. DFT can also misrank two forms, as r²SCAN puts rutile above anatase, and hcp Co above bcc.", "r²SCAN's large moments can open a gap in a chalcogenide or pnictide of Fe, Co or Ni that is really a metal, as FeSe is, though a real gap may also be over twice as wide.", "r²SCAN can choose the wrong magnetic order, or give one to a crystal that really has none."], "caution": "The crystal's structure or ground state is in some doubt; see the notes after the results.", "structure": {"cell": {"a": 12.469, "b": 3.445, "c": 5.898, "beta": 117}, "sites": [["Ni", "2a", 0, 0, 0], ["Cr", "4i", 0.262, 0, 0.2818], ["S", "4i", 0.1208, 0, 0.4474], ["S", "4i", 0.3656, 0, 0.0214]], "relaxed_in": "r²SCAN", "starting_structure": "a calculated one from the Materials Project"}, "values": {"sites": {"Ni": {"Vzz_1e21_V_per_m2": -1.7, "asymmetry": 0.8, "isotope": "61Ni", "quadrupole_coupling_size_MHz": 6.68, "highest_NQR_line_MHz": 3.67}, "Cr": {"Vzz_1e21_V_per_m2": -1.19, "asymmetry": 0.2, "isotope": "53Cr", "quadrupole_coupling_size_MHz": 4.31, "highest_NQR_line_MHz": 2.17}, "S1": {"Vzz_1e21_V_per_m2": 3.3, "asymmetry": 0.52, "Vzz_axis": "towards a neighbouring Ni", "isotope": "33S", "quadrupole_coupling_size_MHz": 5.53, "highest_NQR_line_MHz": 2.89}, "S2": {"Vzz_1e21_V_per_m2": -2.67, "asymmetry": 0.71, "Vzz_axis": "at 61° to its shortest bond (to Cr)", "isotope": "33S", "quadrupole_coupling_size_MHz": 4.49, "highest_NQR_line_MHz": 2.43}}}, "ground_state": {"method": "r²SCAN", "program": "our DFT code", "energy_above_hull_meV_per_atom": 10, "magnetic_order": "antiferromagnetic"}, "notes_on_the_results": {"notes": ["By Löwdin's projections, S1's p orbital along the axis of Vzz holds 1.53 electrons, and the two across it 1.57 each on average; S2's p orbital along the axis of Vzz holds 1.61 electrons, and the two across it 1.58 each on average. These counts move charge from anions to cations, so they compare only between sites with like neighbours, and to about 0.03 electron. In our tests an imbalance of under 0.2 electron followed the gradient poorly.", "The remaining notes are on the crystal's structure and ground state.", "The crystal lies 10 meV per atom above another structure of this formula, one from our own calculations in space group I4_1md.", "Against the structure on which the magnetic orders were first compared, the lowest one's relaxation strains the crystal by up to 1.7% and shifts atoms by up to 0.06 Å."]}, "run_times": {"this_property": ["Our DFT code, r²SCAN single point with electric field gradients (14 atoms, 216 k-points, spin-polarised): 15 s on 16 vCPUs (AMD EPYC).", "Our DFT code, r²SCAN single point (14 atoms, 216 k-points, spin-polarised): 19 s on 16 vCPUs (AMD EPYC).", "Together these used 9.1 vCPU-minutes."]}}